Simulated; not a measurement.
{"formula": "Mo2P4O15", "space_group": "P2_1/c", "property": "effective masses", "method": {"name": "r²SCAN+U without spin–orbit coupling or phonons, as the bare bands' conductivity masses, averaged over each edge's carriers at 300 K", "program": "The DFT code and BoltzTraP2 26.3.1"}, "notes": ["A carrier's mass is the harmonic mean over directions.", "The distance to the next band is the least at one k-point, among the states within 0.1 eV of the edge.", "The moments are held in their order, which a real crystal may have lost at 300 K. Another order, even of nearly the same energy, can halve or double a heavy mass.", "Values are capped at 50 mₑ. A heavier mass is only rough, and the interpolation's noise can make it far too light.", "These masses can depend strongly on the U, and with the same U two codes differed by a quarter in one of our tests. Real carriers in such a crystal may hop as small polarons, which are left out.", "Coordinates of k are in the reciprocal axes of the conventional cell.", "The remaining notes are on the crystal's structure and ground state.", "The gap in r²SCAN+U may be too narrow, but a U on Mo or W can also open a gap in a crystal that is really a metal.", "r²SCAN+U can choose the wrong magnetic order, or give one to a crystal that really has none.", "A U can give moments to a compound with one d electron that really has none, as it does the metal SrVO₃, and VO₂, whose ions really pair."], "caution": "Some of these results are doubtful; see the notes after them.", "values": {"electron_mass_mₑ": 49, "electron_masses_by_direction_mₑ": {"at 7° from c": 26, "along b": "over 50", "at 7° from the normal to the bc plane": "over 50"}, "electron_density_of_states_mass_mₑ": 19, "effective_density_of_conduction_states_at_300_K_per_cm3": 2.1e+21, "conduction_bottom_at": "zone-boundary point k = (0.5, 0, 0)", "distance_to_the_next_conduction_band_of_its_spin_eV": 0.0, "hole_mass_mₑ": 42, "hole_masses_by_direction_mₑ": {"along c": 16, "along b": "over 50", "normal to the bc plane": "over 50"}, "hole_density_of_states_mass_mₑ": 19, "effective_density_of_valence_states_at_300_K_per_cm3": 2e+21, "valence_top_at": "zone-boundary point k = (0, 0.5, 0)", "distance_to_the_next_valence_band_of_its_spin_eV": 0.0}, "structure": {"cell": {"a": 8.351, "b": 6.698, "c": 10.941, "beta": 105.67}, "sites": [["Mo", "4e", 0.2995, 0.2434, 0.3432], ["P", "4e", 0.0831, 0.6257, 0.6214], ["P", "4e", 0.3187, 0.5533, 0.1003], ["O", "2a", 0, 0, 0], ["O", "4e", 0.0471, 0.2294, 0.8309], ["O", "4e", 0.1735, 0.714, 0.0585], ["O", "4e", 0.2054, -0.0027, 0.2147], ["O", "4e", 0.2597, 0.1004, 0.6791], ["O", "4e", 0.3304, 0.0276, 0.4747], ["O", "4e", 0.3428, 0.0627, 0.9404], ["O", "4e", 0.4734, 0.6651, 0.1737]], "relaxed_in": "r²SCAN+U (U = 2.7 eV on Mo)", "starting_structure": "a calculated one from the Alexandria database"}, "ground_state": {"method": "r²SCAN+U", "program": "dft", "energy_above_hull_meV_per_atom": 0, "magnetic_order": "antiferromagnetic"}, "notes_on_the_results": {"notes": ["Electrons, whose edge lies at the zone-boundary point k = (0.5, 0, 0): 25.8 mₑ at 7° from c, 70 along b and 130 at 7° from the normal to the bc plane, with a harmonic mean of 49.3. Their density-of-states mass, with all bands and valleys, is 19.0 mₑ. At the edge's own wavevector, the next band of its spin lies 0.04 eV higher. Among the states within 0.1 eV of the edge, that vertical distance falls to zero.", "Holes, whose edge lies at the zone-boundary point k = (0, 0.5, 0): 16.3 mₑ along c, 200 along b and 220 normal to the bc plane, with a harmonic mean of 42.4. Their density-of-states mass, with all bands and valleys, is 18.7 mₑ. At the edge's own wavevector, the next band of its spin lies 0.07 eV lower. Among the states within 0.1 eV of the edge, that vertical distance falls to zero."], "on_the_method": {"known_error": "We have no test on magnets or on bands as narrow as its electrons' and holes', whose masses depend strongly on the functional and the U, and whose real carriers often hop as small polarons."}}, "run_times": {"this_property": ["r²SCAN+U single point with band energies, 5 runs (42 atoms, 72 k-points, spin-polarised): from 56 s (bands at 1 k-point) to 5.0 min (bands at 320 k-points) on 16 vCPUs (AMD EPYC), summing to 15 min.", "BoltzTraP2, band interpolation and Boltzmann transport (42 atoms, 12 bands, 84 irreducible k-points): 4 s on 4 vCPUs (AMD EPYC).", "Together these used 3.9 vCPU-hours."]}}